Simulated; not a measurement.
{"formula": "Ti2CrRh", "space_group": "P4/mmm", "property": "magnetic ground state among collinear orders", "method": {"name": "r²SCAN", "program": "dft", "known_error": "On metals of V to Ni other than oxides and halides in our tests, it told rightly whether a magnet has a net moment or is an antiferromagnet in 82 of 96, made strong magnets' net moments 14% too large on average, and gave moments to 13 of 22 that have no magnetic order. Its competing phases and elements may have used any of our builds. Put on one zero, their energies agreed within 0.13 meV per atom in nine of ten, but about one magnetic run in fifty ended in another state."}, "notes": ["The moments are spins alone, and a site's is that within a sphere whose radius is about 0.4 of its atom's shortest bond.", "Moments that are too large can reverse the polarisation's sign, as they do in iron.", "r²SCAN puts the magnetic metals Cr, Fe and Co too low in energy beside many of their compounds, so one that has been made can seem unstable, most of all where that element is among its competing phases.", "In our tests r²SCAN made most magnetic metals' net moments too large, a few by over half. A weak moment can be several times too large, and even a large one may not be real."], "caution": "Some of these results are doubtful; see the notes after them.", "values": {"magnetic_order": "ferromagnetic", "kind_of_order_is_decided_in_this_method": false, "net_moment_μB_per_formula_unit": 0.84, "magnetisation_T": 0.17, "site_moments_μB": {"Ti": -0.35, "Cr": 1.62}, "spin_polarisation_at_fermi_level_percent": -59, "list_of_orders": [{"order": "spins opposed in none of the Cr–Cr pairs at 3.04 Å and all at 6.22 Å", "energy_meV_per_magnetic_atom": -0.5}, {"order": "parallel spins", "energy_meV_per_magnetic_atom": 0}, {"order": "spins opposed in none of the Cr–Cr pairs at 3.04 Å and half at 6.22 Å", "energy_meV_per_magnetic_atom": 0.2}, {"order": "spins opposed in 1/4 of the Cr–Cr pairs at 3.04 Å and none at 6.22 Å", "energy_meV_per_magnetic_atom": 79}, {"order": "spins opposed in all of the Cr–Cr pairs at 3.04 Å and all at 6.22 Å (0.2 μB on Cr)", "energy_meV_per_magnetic_atom": 180}]}, "structure": {"cell": {"a": 3.041, "c": 6.212}, "sites": [["Ti", "2g", 0, 0, 0.2431], ["Cr", "1c", 0.5, 0.5, 0], ["Rh", "1d", 0.5, 0.5, 0.5]], "relaxed_in": "r²SCAN", "starting_structure": "a calculated one from the Open Quantum Materials Database"}, "ground_state": {"method": "r²SCAN", "program": "dft", "energy_above_hull_meV_per_atom": 30}, "notes_on_the_results": {"notes": ["By their coarse meshes of k-points, the list's energies can be several meV off.", "The polarisation is averaged over about 0.1 eV, and is negative since it favours the minority spin.", "Learned potentials relaxed some other structures of this formula and put them higher, and DFT didn't calculate them, so one may still be lower.", "The magnetic order is undecided, since the lowest states are too close to rank with confidence. One of them has opposed spins and no net moment, and the values are for another. The opposed moments on Ti are too small to count in the order's name, and over 0.5 μB they would make it ferrimagnetic.", "No state is clearly lower than this one, of those found from 15 collinear starts. The list's distances and energies, per Cr, are from rougher runs with fewer k-points, on the structure relaxed from parallel spins. With the two compared states relaxed and with the full k-points, the best other state lies 0.3 meV per Cr lower. That is so slight that parallel spins are shown by convention. The list leaves out further states, from +115 up."]}}